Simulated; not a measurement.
{"formula": "K2UW3O12", "space_group": "R-3m", "property": "band gap", "method": {"name": "HSE06, without phonons or spin–orbit coupling", "program": "dft"}, "notes": ["HSE06 exaggerates a metal's splitting of the spins, and can make a half-metal of one that really has no such gap, or no moments.", "The calculation keeps the crystal's symmetry, so it could miss a gap that needs orbitals or charges to order, or atoms to pair.", "Spin–orbit coupling, which is left out, can open a gap in a partly filled 4d or 5d shell.", "An atomic sphere holds only a third to three quarters of a 4d or 5d ion's spin.", "The remaining notes are on the crystal's structure and ground state.", "The ground state's moments on uranium are the spins alone, without the orbital moments that spin–orbit coupling brings. The real moments on uranium, and their order, may be quite different, or they may vanish.", "r²SCAN+U can choose the wrong magnetic order, or give one to a crystal that really has none."], "caution": "Some of these results are doubtful; see the notes after them.", "structure": {"cell": {"a": 7.353, "c": 18.739}, "sites": [["K", "6c", 0, 0, 0.3388], ["U", "3a", 0, 0, 0], ["W", "9d", 0.5, 0, 0.5], ["O", "18h", 0.1212, 0.8788, 0.1797], ["O", "18h", 0.1401, 0.8599, 0.9344]], "relaxed_in": "r²SCAN+U (U = 1 eV on uranium and 3 eV on W)", "starting_structure": "a calculated one from the Alexandria database"}, "values": {"band_gap_eV": 0.0, "gap_of_one_spin_eV": 3.79, "sizes_of_the_largest_moments_within_atomic_spheres_μB": {"U": 1.1, "W": 0.13}}, "ground_state": {"method": "r²SCAN+U", "program": "dft", "energy_above_hull_meV_per_atom": 58, "band_gap_eV": 0.0, "band_gap_with_spin_orbit_eV": 0.0, "magnetic_order": "ferromagnetic"}, "notes_on_the_results": {"notes": ["It is a half-metal in HSE06: the minority spin has a gap of 3.79 eV, with the Fermi level about 3.5 eV above the gap's lower edge.", "In r²SCAN+U it is a half-metal too.", "The remaining notes are on the crystal's structure and ground state.", "The ground state's Fermi level lies about 0.6 eV above a gap of about 0.8 eV, with 1 electron between them for every 18 atoms.", "The crystal comes out as a metal with its U, which suits insulators: a U favours moments, and an order of charges or orbitals that would open a gap can be missed."], "on_the_method": {"known_error": "In our tests HSE06 and r²SCAN disagreed on which magnets are half-metals, as on Co₂MnSi and Co₂FeSi, and we have no test of one spin's gap against measurement."}}, "run_times": {"this_property": ["HSE06 single point with band energies (18 atoms, 4×4×4 k-mesh, bands at 3 k-points, spin-polarised): 4.4 min on 16 vCPUs (Intel Xeon).", "HSE06 single point with band energies (18 atoms, 4×4×4 k-mesh, bands at 3 k-points, spin-polarised): 1.8 min on 32 vCPUs (Intel Xeon).", "PBEsol+U single point, 3 runs (18 atoms, 2×2×2 k-mesh, spin-polarised): 17 s to 2.2 min each on 4 vCPUs (Intel Xeon), summing to 2.9 min.", "PBEsol+U search for the lowest filling of the orbitals (18 atoms, 2×2×2 k-mesh, spin-polarised, light settings): 3.7 min on 4 vCPUs (Intel Xeon).", "Together these used 2.6 vCPU-hours."]}}